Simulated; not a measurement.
{"formula": "LaMnPt2", "space_group": "R-3m", "property": "orbital make-up of the electronic states", "method": {"name": "r²SCAN, with Löwdin's projections of the states", "program": "our DFT code", "known_error": "In our tests on 61 crystals, our DFT code and VASP agreed within 0.05 eV on a centre and 1 point on a share nine times in ten, but another choice of orbitals often changes a share by 10 to 60% of itself, and typically moves a centre by 0.1 eV, or by 0.3 for an early metal's d and 0.7 for a metal's p."}, "notes": ["Our DFT code projects the states on free atoms' orbitals, made orthogonal by Löwdin's method, and our own script averages over energy, so counts and shares are approximate.", "A shell's centre is the mean energy of the middle 80% of its filled states, over all its element's atoms, and its marks are the means around their 10% and 90% points. Its count includes its share of the bonds, so a formally empty shell has one too.", "Energies are from the Fermi level, and states are counted down to −12 eV, or −17 for La 5d. A shell may have gaps between its marks, so its centre is a mean and needn't be a level. Weight in a distant band can pull a mark far out, and the centre too.", "Densities of states are of both spins, and are converged to about 5%, except beside narrow peaks and in dips. Those at the Fermi level are averaged over about 0.1 eV, so beside a steep edge they take in its tail.", "The rest of the states lies in shells that aren't named, such as most elements' outer s, or in no orbital, as between the atoms. Most metals' empty p shells aren't projected on, so their neighbours' counts and shares take in part of that weight.", "The d shell of La is wide enough to take in part of the neighbours' states, so its weight in the filled states and at the Fermi level can be too high.", "The f shell of La is empty in the free atom, so its count is mixed in from other states, and its weight in the filled states and at the Fermi level depends much on the projection.", "These states are calculated without spin–orbit coupling, which would split Pt 5d.", "The remaining notes are on the crystal's structure and ground state.", "r²SCAN can give a metal moments that are too large, or that the real one lacks, and can choose the wrong order."], "caution": "The crystal's structure or ground state is in some doubt; see the notes after the results.", "structure": {"cell": {"a": 4.404, "c": 15.14}, "sites": [["La", "3a", 0, 0, 0], ["Mn", "3b", 0, 0, 0.5], ["Pt", "6c", 0, 0, 0.2103]], "relaxed_in": "r²SCAN", "starting_structure": "a calculated one from the Alexandria database"}, "values": {"filled_shells": {"La 5d": {"electrons_per_atom": 2.1, "centre_eV": -2.76, "lower_mark_eV": -5.5, "upper_mark_eV": -0.5}, "La 4f": {"electrons_per_atom": 0.2, "centre_eV": -2.26, "lower_mark_eV": -4.6, "upper_mark_eV": -0.5}, "Mn 3d": {"electrons_per_atom": 5.4, "centre_eV": -3.29, "lower_mark_eV": -5.1, "upper_mark_eV": -1.5}, "Pt 5d": {"electrons_per_atom": 9.1, "centre_eV": -3.29, "lower_mark_eV": -5.0, "upper_mark_eV": -1.7}}, "states_at_the_fermi_level_per_eV_per_atom": 0.36, "mean_states_per_eV_per_atom_in_ranges_from_the_fermi_level": {"−1.5 to 0 eV": 0.49, "−0.3 to 0 eV": 0.31, "0 to 0.3 eV": 0.42, "0 to 1.5 eV": 0.66}, "shares_at_the_fermi_level_percent": {"La 5d": 35, "Pt 5d": 14, "Mn 3d": 14, "La 4f": 3, "the rest": 34}, "states_at_the_fermi_level_per_eV_per_atom_of_its_element": {"La 5d": 0.5, "La 4f": 0.048, "Mn 3d": 0.2, "Pt 5d": 0.1}}, "ground_state": {"method": "r²SCAN", "program": "our DFT code", "energy_above_hull_meV_per_atom": 39, "magnetic_order": "antiferromagnetic"}, "notes_on_the_results": {"notes": ["Within 1.5 eV of the Fermi level the density of states, per eV and atom and averaged over about 0.1 eV, is highest (1.09) at the upper end of that range. Within 1.5 eV of the Fermi level it is lowest (0.30) at −0.20 eV.", "The remaining notes are on the crystal's structure and ground state.", "In its magnetic order, a distortion strains the crystal by up to 0.3% and shifts atoms by up to 0.01 Å, which is averaged out in the structure that is given."]}, "run_times": {"this_property": ["Our DFT code, r²SCAN single point with density of states (8 atoms, 405 k-points, 2,304-point k-mesh for the density of states, spin-polarised): 75 s on 16 vCPUs (Intel Xeon)."]}}